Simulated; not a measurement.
{"formula": "Ag2Au3In2", "space_group": "C2/m", "property": "electric field gradients and quadrupole couplings", "method": {"name": "r²SCAN", "program": "dft", "known_error": "These runs use's own PAW data, which differ from the ground state's."}, "notes": ["The gradients are for atoms at rest. Vzz is the tensor's principal value of largest size. A coupling is the size of eQVzz/h, for the isotope's tabulated quadrupole moment Q (Stone, IAEA, INDC(NDS)-0833, 2021). A site's number counts its element's sites in the structure's order.", "Spin–orbit coupling is left out, which can move the gradients at and beside Au and In. In our tests it moved some heavy elements' by next to nothing, and Bi's in Bi₂Se₃ by over half."], "caution": "Some of these results are doubtful; see the notes after them.", "values": {"sites": {"Ag": {"Vzz_1e21_V_per_m2": -2.6, "asymmetry": 0.5}, "Au1": {"Vzz_1e21_V_per_m2": -6.83, "asymmetry": 0.28, "Vzz_axis": "at 75° to its shortest bond (to In)", "isotope": "197Au", "quadrupole_coupling_size_MHz": 90.3, "highest_NQR_line_MHz": 45.8}, "Au2": {"Vzz_1e21_V_per_m2": -1.93, "asymmetry": 0.54, "Vzz_axis": "at 69° to its shortest bond (to In)", "isotope": "197Au", "quadrupole_coupling_size_MHz": 25.5, "highest_NQR_line_MHz": 13.4}, "In": {"Vzz_1e21_V_per_m2": 3.18, "asymmetry": 0.13, "isotope": "115In", "quadrupole_coupling_size_MHz": 59.3, "highest_NQR_line_MHz": 9.87}}}, "structure": {"cell": {"a": 9.278, "b": 4.204, "c": 6.778, "beta": 98.74}, "sites": [["Ag", "4i", 0.1418, 0, 0.4296], ["Au", "2a", 0, 0, 0], ["Au", "4i", 0.2837, 0, 0.8436], ["In", "4i", 0.4247, 0, 0.2685]], "relaxed_in": "r²SCAN", "starting_structure": "a calculated one from the Alexandria database"}, "ground_state": {"method": "r²SCAN", "program": "dft", "energy_above_hull_meV_per_atom": 71, "magnetic_order": "none"}, "notes_on_the_results": {"notes": ["At Au2, a coarser mesh of k-points changes the gradient by 18%.", "By Löwdin's projections in the DFT code, Au1's d orbitals hold 9.73 electrons, and dxy + dx²−y² − (dxz + dyz)/2 − dz² is −0.03, with z along the axis of Vzz; Au2's d orbitals hold 9.72 electrons, and dxy + dx²−y² − (dxz + dyz)/2 − dz² is −0.01, with z along the axis of Vzz. These counts move charge from anions to cations, so they compare only between sites with like neighbours, and to about 0.03 electron. A positive imbalance makes Vzz more positive, but uneven p orbitals, which aren't counted, often outweigh it.", "The gradient at Au1 and Au2 is less sure than the known error says. Those of linear gold(I) were 11 to 38% too small, and those of square-planar gold(III) up to 1.9 mm/s off, most of all where the measured one is near zero.", "At Ag and In, a coarser mesh of k-points may change the gradient by up to a quarter, or by 0.04 × 10²¹ V/m² where it is small.", "The remaining notes are on the crystal's structure and ground state.", "The crystal's relaxation began in space group P-1 with 7 atoms in the primitive cell, and ended within 0.03 Å of the higher symmetry of space group C2/m."]}, "run_times": {"this_property": ["r²SCAN single point with electric field gradients (7 atoms, 3,360 k-points): 46 s on 16 vCPUs (Intel Xeon).", "r²SCAN single point with electric field gradients on a coarser k-mesh as a check (7 atoms, 1,560 k-points): 51 s on 16 vCPUs (Intel Xeon).", "r²SCAN single point (7 atoms, 780 k-points): 25 s on 16 vCPUs (AMD EPYC).", "Together these used 33 vCPU-minutes."]}}